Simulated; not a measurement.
{"formula": "CuAsS2", "space_group": "Pnma", "property": "Seebeck coefficient against doping and temperature", "of": {"carriers": "holes"}, "method": {"name": "Boltzmann equation at a constant relaxation time, on HSE06's bands with spin–orbit coupling, as our own script fitted them to its levels and r²SCAN's", "program": "The DFT code and BoltzTraP2 26.3.1", "known_error": "In our tests on 16 doped crystals with gaps under 1 eV in r²SCAN, it missed 66 measured coefficients by 20 μV/K in the median, and nine in ten by under 70."}, "notes": ["BoltzTraP2 interpolated the bands from 506 k-points that symmetry leaves distinct, and misses further points near the edges by about 2 meV.", "Each mass is that of one parabolic band with as many holes and the same conductivity or Seebeck coefficient. Those are of the holes alone, and count the undoped crystal's own among them.", "The values without an axis are for grains of all orientations side by side.", "While one sign of carrier conducts, the coefficient depends on how the relaxation time changes with energy, and not on its length. The second set of values has scattering in proportion to the density of states, which in doped crystals missed measurements by more, nearly always falling short, and sometimes had the wrong sign.", "Doping only moves the Fermi level in the static crystal's bands, which is crude at 10²¹ per cm³. Phonon drag and polarons are left out, and whether the crystal can be so doped or so heated isn't calculated.", "The remaining notes are on the crystal's structure and ground state.", "r²SCAN+rVV10 puts Cu's and Ag's filled d levels too high, so such a compound's gap is typically 0.6 to 1.1 eV too narrow, and can close."], "caution": "Some of these results are doubtful; see the notes after them.", "values": {"net_doping_per_cm3": [1e+18, 1e+19, 1e+20, 1e+21], "seebeck_coefficient_microvolt_per_K": {"300 K": [550, 352, 161, 91], "600 K": [673, 475, 286, 146], "900 K": [490, 550, 359, 186]}, "seebeck_coefficient_with_scattering_by_density_of_states_microvolt_per_K": {"300 K": [516, 318, 116, 34], "600 K": [592, 394, 199, 75], "900 K": [299, 458, 269, 118]}, "seebeck_coefficient_by_axis_microvolt_per_K": {"a": {"300 K": [587, 390, 202, 91], "600 K": [706, 508, 314, 145], "900 K": [717, 565, 368, 182]}, "b": {"300 K": [535, 337, 142, 92], "600 K": [652, 454, 266, 149], "900 K": [355, 540, 352, 191]}, "c": {"300 K": [595, 397, 208, 85], "600 K": [705, 507, 313, 141], "900 K": [721, 560, 363, 176]}}, "conductivity_over_relaxation_time_1e18_per_ohm_m_s": {"300 K": [0.027, 0.27, 2.5, 16], "600 K": [0.021, 0.2, 2.0, 16], "900 K": [0.022, 0.18, 1.8, 16]}, "conductivity_over_relaxation_time_by_axis_1e18_per_ohm_m_s": {"a": {"300 K": [0.016, 0.16, 1.6, 17], "600 K": [0.016, 0.16, 1.6, 16], "900 K": [0.017, 0.16, 1.6, 15]}, "b": {"300 K": [0.059, 0.58, 5.1, 23], "600 K": [0.038, 0.37, 3.5, 26], "900 K": [0.042, 0.31, 3.0, 27]}, "c": {"300 K": [0.0072, 0.073, 0.77, 8.0], "600 K": [0.0077, 0.077, 0.78, 7.6], "900 K": [0.008, 0.074, 0.74, 7.1]}}, "undoped_seebeck_coefficient_microvolt_per_K": {"600 K": -556, "900 K": -405}, "undoped_seebeck_coefficient_with_scattering_by_density_of_states_microvolt_per_K": {"600 K": -574, "900 K": -556}, "undoped_seebeck_coefficient_by_axis_microvolt_per_K": {"a": {"600 K": 391, "900 K": 368}, "b": {"600 K": -727, "900 K": -540}, "c": {"600 K": 460, "900 K": 445}}, "undoped_conductivity_over_relaxation_time_1e18_per_ohm_m_s": {"600 K": 0.00027, "900 K": 0.019}, "undoped_conductivity_over_relaxation_time_by_axis_1e18_per_ohm_m_s": {"a": {"600 K": 8.2e-05, "900 K": 0.0057}, "b": {"600 K": 0.00068, "900 K": 0.049}, "c": {"600 K": 3.8e-05, "900 K": 0.0025}}, "undoped_carriers_of_each_sign_per_cm3": {"600 K": 3300000000000000.0, "900 K": 2.5e+17}, "fermi_level_below_the_valence_band_top_eV": {"300 K": [-0.11, -0.05, 0.02, 0.15], "600 K": [-0.28, -0.16, -0.04, 0.13], "900 K": [-0.47, -0.3, -0.12, 0.1]}, "conductivity_mass_in_electron_masses": {"300 K": [1.0, 1.0, 1.1, 1.8], "600 K": [1.4, 1.4, 1.4, 1.7], "900 K": [1.6, 1.6, 1.6, 1.7]}, "seebeck_mass_in_electron_masses": {"300 K": [1.6, 1.5, 1.5, 3.2], "600 K": [2.0, 2.0, 2.1, 2.9], "900 K": [2.4, 2.5, 2.5, 2.8]}, "highest_power_factor_over_relaxation_time_1e10_W_per_m_K2_s": {"300 K": 13, "600 K": 35, "900 K": 56}, "doping_at_that_power_factor_per_cm3": {"300 K": 1e+21, "600 K": 1e+21, "900 K": 1e+21}, "seebeck_coefficient_at_that_power_factor_microvolt_per_K": {"300 K": 91, "600 K": 146, "900 K": 186}, "with_a_coefficient_of_at_least_100_microvolt_per_K": {"highest_power_factor_over_relaxation_time_1e10_W_per_m_K2_s": {"300 K": 6.5}, "doping_at_that_power_factor_per_cm3": {"300 K": 9e+19}, "seebeck_coefficient_at_that_power_factor_microvolt_per_K": {"300 K": 167}}, "gap_of_these_bands_eV": 1.15}, "structure": {"cell": {"a": 5.885, "b": 3.595, "c": 14.305}, "sites": [["Cu", "4c", 0.2448, 0.25, 0.1765], ["As", "4c", 0.2477, 0.25, 0.9298], ["S", "4c", 0.1208, 0.25, 0.5969], ["S", "4c", 0.3635, 0.25, 0.3265]], "relaxed_in": "r²SCAN+rVV10", "starting_structure": "a calculated one from the Alexandria database"}, "ground_state": {"method": "r²SCAN+rVV10", "program": "dft", "energy_above_hull_meV_per_atom": 47, "magnetic_order": "none"}, "notes_on_the_results": {"notes": ["The bands are r²SCAN's, corrected by a fit to HSE06's own levels at 38 k-points. Near the edges the fit misses a point that is left out of it by about 8 meV, on average.", "The bands have a gap of 1.15 eV, against a gap of 0.49 eV in r²SCAN with spin–orbit coupling.", "Within 0.3 eV of their top, the valence bands have maxima at Γ (one valley), at the zone-boundary point k = (0, 0, 0.5) (one valley, 0.02 eV lower), at Γ (one valley, 0.22 eV lower) and at Γ (one valley, 0.28 eV lower). Here k is in the reciprocal axes of the conventional cell. Near the valence band's top the fit misses one of HSE06's own levels by 40 meV, so a valley there may be only the fit's, and the holes' masses and coefficients may be well off. Valleys with a barrier of under 15 meV between them count as one.", "The undoped crystal's own electrons and holes change the coefficient by 10 μV/K or more up to 10¹⁸ per cm³ at 900 K, and the second set's often at heavier doping and lower temperature too. Those values hang on the gap, and on giving electrons and holes the same relaxation time.", "The undoped values hang on the gap, and the coefficient above all on the assumption that electrons and holes have the same relaxation time. At 600 K they hold only for a perfect crystal, since a real one's defects can outnumber so few carriers. At 600 K the coefficient can be tens of μV/K off, since the sums count no state over 18 kT from the Fermi level. At 300 K the gap is too wide for the sums to give them.", "The highest power factor is sought among the dopings of 10¹⁷ to 10²¹ per cm³ that give the coefficient the carriers' own sign, and leave the Fermi level within 0.5 eV of the gap. At 300, 600 and 900 K it is still rising at one of those limits. At 300 K its coefficient is under 100 μV/K in size, so the carriers' own conduction of heat would leave a poor thermoelectric."]}, "run_times": {"this_property": ["r²SCAN single point, 2 runs (16 atoms): 16 s (30 k-points) and 33 s (140 k-points) on 4 vCPUs (AMD EPYC).", "r²SCAN single point with band energies, 2 runs (16 atoms, 84 k-points): 15 s (bands at 108 k-points) and 17 s (bands at 38 k-points) on 16 vCPUs (AMD EPYC).", "r²SCAN single point with band energies (16 atoms, 84 k-points, bands at 20 k-points): 33 s on 4 vCPUs (AMD EPYC).", "r²SCAN+SOC single point with band energies, 12 runs (16 atoms, 80 k-points): from 27 s (bands at 8 k-points) to 1.9 min (bands at 57 k-points) on 16 vCPUs (Intel Xeon), summing to 11 min.", "Gaussian-process model of a hybrid's correction to the bands, 3 runs: 3 to 4 s each on 4 vCPUs (AMD EPYC), summing to 10 s.", "HSE06+SOC single point with band energies, 4 runs (16 atoms, 18 k-points, light settings): from 1.8 min (bands at 6 k-points) to 2.4 min (bands at 9 k-points) on 32 vCPUs (Intel Xeon), summing to 8.4 min.", "BoltzTraP2, band interpolation and Boltzmann transport (16 atoms, 13 bands, 506 irreducible k-points): 12 s on 4 vCPUs (AMD EPYC).", "BoltzTraP2, band interpolation and search for valleys (16 atoms, 13 bands, 506 irreducible k-points): 10 s on 4 vCPUs (AMD EPYC).", "Together these used 7.8 vCPU-hours."]}}